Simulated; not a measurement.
{"formula": "CrFe3Ni12", "space_group": "P4/mmm", "property": "relaxed structure and formation energy", "method": {"name": "r²SCAN", "program": "dft", "known_error": "On magnetic metals in our tests, it missed measured formation enthalpies by 0.08 eV per atom and volumes by 2% on average. Its competing phases and elements may have used any of our builds. Put on one zero, their energies agreed within 0.13 meV per atom in nine of ten, but about one magnetic run in fifty ended in another state."}, "notes": ["A learned potential took the relaxation's first steps, and DFT finished it. No distortion of lower symmetry was looked for, except any that an order of spins or orbitals brings, so the crystal may be unstable against one.", "The hull is built from a list of measured and predicted phases of these elements, in the same method. Most of those were relaxed by a learned potential and then loosely by DFT, which in a few left the potential's cell as it was.", "In our tests the cohesive energies of 22 transition metals missed by 0.4 eV per atom on average, and a compound carries its elements' errors in proportion.", "The states at the Fermi level are averaged over about 0.1 eV.", "A label such as Fe1 counts that element's sites, in the structure's order.", "The formation energy is relative to antiferromagnetic bcc Cr, ferromagnetic bcc Fe and ferromagnetic fcc Ni.", "Our list of phases has no other structure of this formula, so none was compared.", "r²SCAN puts the magnetic metals Cr, Fe and Co too low in energy beside many of their compounds, so one that has been made can seem unstable, most of all where that element is among its competing phases. In our tests, the formation energies of CoSb, Co₂P, Zr₂Co, HfCo₂, FeGe, FeSi and Cr₃Si lay about 0.1 to 0.2 eV per atom above measured ones, but those of Pt's alloys with Cr or Fe (CrPt₃, FePt, FePt₃ and Fe₃Pt) lay about as far below.", "r²SCAN can give a metal moments that are too large, or that the real one lacks, and can choose the wrong order."], "structure": {"cell": {"a": 3.524, "c": 14.078}, "sites": [["Cr", "1a", 0, 0, 0], ["Fe", "1b", 0, 0, 0.5], ["Fe", "2g", 0, 0, 0.2505], ["Ni", "1c", 0.5, 0.5, 0], ["Ni", "1d", 0.5, 0.5, 0.5], ["Ni", "2h", 0.5, 0.5, 0.252], ["Ni", "4i", 0, 0.5, 0.1283], ["Ni", "4i", 0, 0.5, 0.3758]], "relaxed_in": "r²SCAN", "before_relaxation": {"source": "a calculated one from the Alexandria database", "space_group": "P4/mmm", "cell": {"a": 3.54, "c": 14.213}, "sites": [["Cr", "1a", 0, 0, 0], ["Fe", "1b", 0, 0, 0.5], ["Fe", "2g", 0, 0, 0.2504], ["Ni", "1c", 0.5, 0.5, 0], ["Ni", "1d", 0.5, 0.5, 0.5], ["Ni", "2h", 0.5, 0.5, 0.2502], ["Ni", "4i", 0, 0.5, 0.1251], ["Ni", "4i", 0, 0.5, 0.3751]]}}, "values": {"formation_energy_eV_per_atom": -0.092, "energy_above_hull_meV_per_atom": 7, "cohesive_energy_eV_per_atom": 4.67, "band_gap_eV": 0.0, "states_at_fermi_level_per_eV_per_atom": 0.7, "unenhanced_sommerfeld_coefficient_mJ_per_K2_per_mol_of_atoms": 1.64, "density_g_per_cm3": 8.78, "volume_Å3_per_atom": 10.92, "magnetic_order": "ferromagnetic", "kind_of_order_is_decided_in_this_method": true, "net_moment_μB_per_formula_unit": 20.39, "dimensions_of_bonding": 3, "is_polar": false, "nearest_neighbours_Å": {"Fe–Ni": 2.46, "Ni–Ni": 2.48, "Cr–Ni": 2.49}, "neighbours": {"Cr": "12 Ni (4 at 2.49 and 8 at 2.52 Å) [cuboctahedron]", "Fe1 and Fe2": "12 Ni at 2.46 to 2.49 Å [cuboctahedron]", "Ni1": "4 Cr at 2.49 Å and 8 Ni at 2.52 Å [cuboctahedron]", "Ni2, Ni3 and Ni5": "8 Ni at 2.48 to 2.49 Å and 4 Fe at 2.48 to 2.49 Å [cuboctahedron]", "Ni4": "2 Fe at 2.46 Å, 8 Ni (2 at 2.48, 4 at 2.49 and 2 at 2.52 Å) and 2 Cr at 2.52 Å [cuboctahedron]"}, "shortest_distances_of_other_pairs_Å": {"Fe–Fe": 3.51, "Cr–Cr": 3.52, "Cr–Fe": 3.53}, "lowest_mixture_of_other_formulas": [{"formula": "FeNi3", "space_group": "Pm-3m", "share_of_atoms": 0.6, "formation_energy_eV_per_atom": -0.13, "structure_is_from": "the Materials Project"}, {"formula": "FeNi8", "space_group": "I4/mmm", "share_of_atoms": 0.338, "formation_energy_eV_per_atom": -0.06, "structure_is_from": "Alexandria"}, {"formula": "Cr", "share_of_atoms": 0.062}], "energy_above_that_mixture_meV_per_atom": 7}, "notes_on_the_results": {"notes": ["The relaxed crystal is itself among the listed phases, one from Alexandria."]}, "run_times": {"relaxation_and_ground_state": ["The learned potential PET-OMat, first guess at the structure, which DFT may not use (16 atoms): 11 s on 4 vCPUs (Intel Xeon).", "r²SCAN single point, 7 runs (16 atoms): from 27 s (50 k-points, spin-polarised) to 67 s (256 k-points, spin-polarised, light settings) on 4 vCPUs (Intel Xeon), summing to 5.8 min.", "r²SCAN single point, 11 runs (spin-polarised): from 33 s to 5.0 min (both of those: 32 atoms, 128 k-points, light settings) on 16 vCPUs (Intel Xeon), summing to 18 min.", "r²SCAN relaxation, 3 runs (16 atoms, spin-polarised): from 34 s (256 k-points, 4 steps) to 93 s (1,176 k-points, 4 steps) on 16 vCPUs (Intel Xeon), summing to 2.8 min.", "r²SCAN single point with band energies (16 atoms, 1,176 k-points, bands at 141 k-points, spin-polarised): 1.9 min on 16 vCPUs (Intel Xeon).", "Together these used 6.5 vCPU-hours."]}}